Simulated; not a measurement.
{"formula": "Rb2Mn2(SO4)3", "space_group": "P2_13", "property": "electric field gradients and quadrupole couplings", "method": {"name": "r²SCAN+U (U = 1.7 eV on Mn)", "program": "dft", "known_error": "In our tests on 74 crystals, none a known magnet or with a U, 83 quadrupole couplings lay typically 10% from the measured ones, but small ones can be far off, and in four salts with nearly degenerate d orbitals Fe's Mössbauer splittings were mostly 1.6 to 3 times too large."}, "notes": ["The gradients are for atoms at rest. Vzz is the tensor's principal value of largest size. A coupling is the size of eQVzz/h, for the isotope's tabulated quadrupole moment Q (Stone, IAEA, INDC(NDS)-0833, 2021). A site's number counts its element's sites in the structure's order.", "The gradients are those of the magnetic state, whose order, uneven filling of the orbitals or slight distortion can give a site a gradient or an asymmetry that the structure's symmetry forbids. Where it makes a site's atoms differ, the largest is given. An NQR line leaves out the hyperfine field of that order, which would split it.", "The remaining notes are on the crystal's structure and ground state.", "In our tests on oxides of divalent Mn or Ni, the gap in r²SCAN with a U was mostly too narrow, by up to 1.8 eV.", "r²SCAN+U can choose the wrong magnetic order, or give one to a crystal that really has none."], "caution": "Some of these results are doubtful; see the notes after them.", "structure": {"cell": {"a": 10.23}, "sites": [["Rb", "4a", 0.0497, 0.0497, 0.0497], ["Rb", "4a", 0.816, 0.816, 0.816], ["Mn", "4a", 0.3346, 0.3346, 0.3346], ["Mn", "4a", 0.5945, 0.5945, 0.5945], ["S", "12b", 0.0173, 0.2184, 0.3764], ["O", "12b", 0.0014, 0.0572, 0.7425], ["O", "12b", 0.0003, 0.081, 0.3335], ["O", "12b", 0.0364, 0.8055, 0.2255], ["O", "12b", 0.0988, 0.8439, 0.7467]], "relaxed_in": "r²SCAN+U (U = 1.7 eV on Mn)", "starting_structure": "a measured one from the Crystallography Open Database"}, "values": {"sites": {"Rb1": {"Vzz_1e21_V_per_m2": 3.83, "asymmetry": 0.0, "isotope": "87Rb", "quadrupole_coupling_size_MHz": 12.4, "highest_NQR_line_MHz": 6.19}, "Rb2": {"Vzz_1e21_V_per_m2": 0.48, "asymmetry": 0.0, "isotope": "87Rb", "quadrupole_coupling_size_MHz": 1.56, "highest_NQR_line_MHz": 0.782}, "Mn1": {"Vzz_1e21_V_per_m2": -0.21, "asymmetry": 0.01, "Vzz_axis": "along ⟨111⟩", "isotope": "55Mn", "quadrupole_coupling_size_MHz": 1.68, "highest_NQR_line_MHz": 0.505}, "Mn2": {"Vzz_1e21_V_per_m2": 0.087, "asymmetry": 0.02, "Vzz_axis": "along ⟨111⟩", "isotope": "55Mn", "quadrupole_coupling_size_MHz": 0.698, "highest_NQR_line_MHz": 0.209}, "S": {"Vzz_1e21_V_per_m2": -0.47, "asymmetry": 0.95, "isotope": "33S", "quadrupole_coupling_size_MHz": 0.793, "highest_NQR_line_MHz": 0.452}, "O1": {"Vzz_1e21_V_per_m2": 14.0, "asymmetry": 0.08, "isotope": "17O", "quadrupole_coupling_size_MHz": 8.67, "highest_NQR_line_MHz": 2.6}, "O2": {"Vzz_1e21_V_per_m2": 13.7, "asymmetry": 0.11, "isotope": "17O", "quadrupole_coupling_size_MHz": 8.45, "highest_NQR_line_MHz": 2.53}, "O3": {"Vzz_1e21_V_per_m2": 14.4, "asymmetry": 0.03, "isotope": "17O", "quadrupole_coupling_size_MHz": 8.92, "highest_NQR_line_MHz": 2.68}, "O4": {"Vzz_1e21_V_per_m2": 14.1, "asymmetry": 0.07, "isotope": "17O", "quadrupole_coupling_size_MHz": 8.75, "highest_NQR_line_MHz": 2.62}}}, "ground_state": {"method": "r²SCAN+U", "program": "dft", "energy_above_hull_meV_per_atom": 0, "magnetic_order": "antiferromagnetic", "kind_of_order_is_decided_in_this_method": false}, "notes_on_the_results": {"notes": ["By Löwdin's projections, Mn1's d orbitals hold 5.18 electrons, and dxy + dx²−y² − (dxz + dyz)/2 − dz² is 0.00, with z along the axis of Vzz; Mn2's d orbitals hold 5.18 electrons, and dxy + dx²−y² − (dxz + dyz)/2 − dz² is 0.00, with z along the axis of Vzz. These counts move charge from anions to cations, so they compare only between sites with like neighbours, and to about 0.03 electron. A positive imbalance makes Vzz more positive, but uneven p orbitals, which aren't counted, often outweigh it.", "Where the asymmetry is near 1, Vzz's sign and axis say little.", "The remaining notes are on the crystal's structure and ground state.", "The magnetic order is undecided, since the lowest states are too close to rank with confidence."]}, "run_times": {"this_property": ["r²SCAN+U single point with electric field gradients (76 atoms, 54 k-points, spin-polarised): 7.0 min on 16 vCPUs (AMD EPYC).", "r²SCAN+U single point (76 atoms, 54 k-points, spin-polarised): 6.8 min on 16 vCPUs (AMD EPYC).", "Together these used 3.7 vCPU-hours."]}}